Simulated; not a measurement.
{"formula": "Y6Rh2Te3S", "space_group": "C2/m", "property": "electric field gradients and quadrupole couplings", "method": {"name": "r²SCAN+rVV10", "program": "dft", "known_error": "In our tests on 74 crystals, 83 quadrupole couplings of various elements lay typically 10% from the measured ones, and within 25% four times in five, though small ones can be far off."}, "notes": ["The gradients are for atoms at rest. Vzz is the tensor's principal value of largest size. A coupling is the size of eQVzz/h, for the isotope's tabulated quadrupole moment Q (Stone, IAEA, INDC(NDS)-0833, 2021). A site's number counts its element's sites in the structure's order.", "Spin–orbit coupling is left out, which can move the gradients at and beside Te. In our tests it moved some heavy elements' by next to nothing, and Bi's in Bi₂Se₃ by over half."], "caution": "Some of these results are doubtful; see the notes after them.", "values": {"sites": {"Y1": {"Vzz_1e21_V_per_m2": -2.42, "asymmetry": 0.59}, "Y2": {"Vzz_1e21_V_per_m2": -2.49, "asymmetry": 0.63}, "Rh": {"Vzz_1e21_V_per_m2": -2.48, "asymmetry": 0.54}, "Te1": {"Vzz_1e21_V_per_m2": 8.82, "asymmetry": 0.43}, "Te2": {"Vzz_1e21_V_per_m2": 8.64, "asymmetry": 0.19}, "S": {"Vzz_1e21_V_per_m2": 0.63, "asymmetry": 0.03, "Vzz_axis": "at 59° to its shortest bond (to Y)", "isotope": "33S", "quadrupole_coupling_size_MHz": 1.05, "highest_NQR_line_MHz": 0.525}}}, "structure": {"cell": {"a": 7.124, "b": 12.346, "c": 7.496, "beta": 108.69}, "sites": [["Y", "4i", 0.2271, 0, 0.2092], ["Y", "8j", 0.2399, 0.3286, 0.2101], ["Rh", "4g", 0, 0.1674, 0], ["Te", "2c", 0, 0, 0.5], ["Te", "4h", 0, 0.3367, 0.5], ["S", "2b", 0, 0.5, 0]], "relaxed_in": "r²SCAN+rVV10", "starting_structure": "a calculated one from the Alexandria database"}, "ground_state": {"method": "r²SCAN+rVV10", "program": "dft", "energy_above_hull_meV_per_atom": 49, "magnetic_order": "none"}, "notes_on_the_results": {"notes": ["By Löwdin's projections, S's p orbital along the axis of Vzz holds 1.62 electrons, and the two across it 1.60 each on average. These counts move charge from anions to cations, so they compare only between sites with like neighbours, and to about 0.03 electron. In our tests an imbalance of under 0.2 electron followed the gradient poorly.", "At Y1, Y2, Rh, Te1 and Te2, a coarser mesh of k-points may change the gradient by up to a quarter, or by 0.04 × 10²¹ V/m² where it is small."]}, "run_times": {"this_property": ["r²SCAN+rVV10 single point with electric field gradients, 2 runs (12 atoms): 39 s (648 k-points) and 41 s (288 k-points) on 16 vCPUs (Intel Xeon).", "r²SCAN+rVV10 single point (12 atoms, 288 k-points): 50 s on 16 vCPUs (Intel Xeon).", "Together these used 35 vCPU-minutes."]}}